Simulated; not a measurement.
{"subject": "Ge with Ga on 1.85% of the Ge sites (8.1×10²⁰ cm⁻³)", "series": ["Dopants on 1.85% of the Ge sites of Ge (8.1×10²⁰ cm⁻³)", "Ga in Ge"], "host": {"name": "Ge", "space_group": "Fd-3m", "conventional_vectors_ang": {"a": [5.676, 0.0, 0.0], "b": [0.0, 5.676, 0.0], "c": [0.0, 0.0, 5.676]}, "about": "Its lattice was relaxed beforehand in our DFT code, with r²SCAN. Its conduction edge is taken at L, whose valleys hold nearly all of its electrons, though at this lattice most of these methods put the valley at Γ a little lower.", "conduction_edge_at": "L", "valence_edge_at": "Γ"}, "cell": {"about": "One neutral dopant in a periodic cell with the undoped lattice, so the dopants form an ordered array, all of them substitutional, with no pairs, clusters or compensating defects. It doesn't show whether so much can be dissolved, or how much of it would be active in a real sample. In particular, one neutral dopant can't form a negative DX centre by taking another's electron.", "formula": "Ge53Ga", "nearest_dopants_apart_ang": 12.0, "vectors_ang": [[0.0, 8.515, 8.515], [8.515, 0.0, 8.515], [8.515, 8.515, 0.0]]}, "structure": {"method": "r²SCAN in VASP 6.6.1 (our patched build), on a k-mesh of 3×3×3, through Γ, with our own optimiser. PBEsol first relaxed 6 starts with no symmetry in a cell of 64 atoms: the dopant on its site, with its neighbours moved out or in, with a bond broken in either of two ways, and shaken. r²SCAN then relaxed the lowest few there, each with the symmetry that it nearly had, and the best once more with no symmetry and a bond stretched. The lowest, and up to three others that might be lower at this concentration, were then relaxed in this cell. A form with less symmetry is taken only if it's lower by about 0.03 eV. In r²SCAN, a dopant whose valence differs from the replaced atom's began with a moment, and unless one is given lost it, or was lower without it. A hybrid's own relaxation, which wasn't run, might trap a carrier that this leaves free.", "site": "Ge site, beside 4 Ge", "point_group": "-43m", "keeps_the_site's_symmetry": true, "dopant's_move_ang": 0.0, "bonds_ang": ["Ge 2.428", "Ge 2.428", "Ge 2.428", "Ge 2.428"], "the_replaced_atom's_bonds_ang": ["Ge 2.458", "Ge 2.458", "Ge 2.458", "Ge 2.458"], "atoms_near_the_dopant_ang": ["Ga 0.000 0.000 0.000", "Ge -1.402 1.402 1.402", "Ge 1.402 -1.402 1.402", "Ge -1.402 -1.402 -1.402", "Ge 1.402 1.402 -1.402", "Ge 2.832 2.832 -0.018", "Ge -2.832 -2.832 -0.018", "Ge 2.832 -0.018 2.832", "Ge 0.018 -2.832 2.832", "Ge -2.832 -0.018 -2.832", "Ge 0.018 2.832 -2.832", "Ge -0.018 2.832 2.832", "Ge -2.832 0.018 2.832", "Ge -2.832 2.832 0.018", "Ge -0.018 -2.832 -2.832", "Ge 2.832 0.018 -2.832", "Ge 2.832 -2.832 0.018"]}, "lattice_strain": {"method": "r²SCAN in VASP 6.6.1 (our patched build): the doped cell's stress, less the undoped cell's and corrected for the plane waves' cutoff and the forces left on its atoms, over the host's stiffness. This is the strain that would free the cell, to first order, averaged over the dopant's orientations. It includes the free carriers' own effect. The bands below are at the undoped lattice, and the gap's further change is the undoped host's under this strain, in r²SCAN.", "known_error": "Against measured lattices, for 17 dopants in Si, Ge, diamond, GaAs, GaSb and two oxides, the median error in the strain over the dopants' density was 0.25 Å³, or 9%, with every sign right, which passed our check. In those oxides, Nb's in SrTiO₃ was 1% too large, and Sn's in In₂O₃ 37% too small. It has no layered host.", "mean_linear_strain_percent": 0.004, "linear_strain_over_the_dopants'_density_ang3": 0.05, "gap's_further_change_eV": 0.0}, "bands": {"method": "Each method is a self-consistent run in VASP 6.6.1 (our patched build) on the structure above, with a Gaussian smearing of 0.08 eV and no spin–orbit coupling. Our own script unfolds its orbitals by projecting them on the host's Bloch states. A doped cell's band edge is where most of the weight of the host's edge state has gone, so the dopant's own states may lie in the gap beyond it. Where the dopant splits degenerate states, an edge or valley is the mean of those that fold onto one k-point of the cell. Changes are from the same cell with no dopant, and an edge's own shift is against the mean potential at the cores of the host's atoms beyond the dopant's neighbours. A share on an atom is that of the weight within all the atoms' spheres. Carriers count as free where over half of their orbital (or 35%, if that gives a whole number of them) lies on the host's few states nearest the edge, or nearly all on its nearest dozen, and the edge itself holds some. Two filled orbitals that share one such state evenly count as one. The plane waves reach 430 eV, with the PAW files Ga_d_GW and Ge_GW. The undoped host's Fermi surface for that many carriers comes from fine k-meshes of its primitive cell, in the same method, at 0 K, and gives the rigid bands' values. The unfolded band's shift and slope at 4 pairs of k-points then give the values with the dopant, and those with the same carriers in a uniform background in its place. Those points lie away from the array's Bragg planes, on HSE06's surface for the nearest of 0.5, 1, 2 or 3 carriers in the cell. An ordered array also slows an orbital just by mixing in the host's states that it folds nearby, as a random alloy wouldn't. So the slope is divided by that which the same mixture of up to 14 of the nearest would have in the rigid bands. The Fermi level and the edges keep the array's repulsion between those states, except among nearly level ones, whose mean is taken. The optical mass is ne²/ε₀ωp², with ωp unscreened, so a measured plasma edge lies lower by about √ε∞. It has no enhancement by phonons. None of these functionals has the carriers' dynamical screening, which narrows a real doped crystal's gap, and only the hybrid has part of their exchange. The absorption edge is the lowest vertical transition that the carriers don't block, whether or not it's allowed, with no excitons or band tails. The band that holds no carriers is taken to shift as its edge does. The array folds host states near the valence edge onto each other, and the dopant's self-consistent potential mixes them. The scattering potential is the root-mean-square matrix element between those that first become nearly level, about 0.47 eV from the edge and 0.64 Å⁻¹ apart, times the cell's volume. Where a second band is nearly level at the same wavevector, the mean includes the element with it too, which may be zero by symmetry. In the Born approximation the rate of scattering between them goes as its square. It isn't a mobility, and says nothing of scattering between other states. It's left out where the dopant mixes them strongly with further levels.", "known_error": "The masses missed our check against measured plasma energies: for 10 pairs of host and dopant, HSE06's median error was 32%, and the meta-GGAs' 19 to 34%. In HSE06, Mo in In₂O₃ got no mass, and counts as a miss. P in Ge was within 1%, Sn in In₂O₃ about 10% too light, C in GaAs 45% too heavy, and Nb in SrTiO₃ 65% too light. Two labs' masses for Al in ZnO themselves differ by a factor of 1.8. The rise of the absorption edge, or of the Fermi level over the valence edge, missed our check: for 10 donors in oxides and GaN, HSE06's was always above the measured one, by a median of 0.24 eV, or 82%, and the meta-GGAs' by 0.23 to 0.29 eV. It had the right order in 39 of the 41 pairs of one lab's samples that differ by over 0.05 eV. The gap's narrowing by carriers missed our check: for Si in β-Ga₂O₃ and Zn in GaAs, HSE06 gave only about 12% of that inferred from measurements, and the meta-GGAs about 5%. In our tests on F in ZnO and Al in Si, a cutoff of 620 eV with finer grids moved the meta-GGAs' change of gap, Fermi level and mass by at most 1%. For Al in 54 atoms of Si, a finer k-mesh moved HSE06's by 3%, 1% and under 1%. The array's shape matters. For 147 dopants in two shapes of cell, scaled to one concentration, r²SCAN's change of gap differed by a median of 0.012 eV (28% of it), and for one in ten by over 0.04 eV, or more than its own size. Between two shapes of cell, for 120 donors and acceptors in r²SCAN, the dopant's effect on the Fermi level differed by a median of 0.006 eV (2% of its depth), and for one in ten by over 0.04 eV (9%). Its effect on the mass differed by under 4% of the mass for nine in ten.", "HSE06, a screened hybrid": {"k_mesh": "2×2×2, through Γ", "spin": "It was run without spin.", "outcome": "Each dopant gives 1 free hole to the host's valence band, or 8.1×10²⁰ cm⁻³.", "undoped_gap_eV": 0.752, "gap_change_eV": -0.069, "conduction_edge": {"shift_eV": 0.067, "weight_kept_percent": 98, "on_the_dopant_percent": 0.9}, "valence_edge": {"shift_eV": 0.136, "weight_kept_percent": 97, "on_the_dopant_percent": 3.1}, "next_valleys": [{"band": "conduction", "at": "Γ", "from_the_edge_when_undoped_eV": -0.035, "change_eV": 0.016}, {"band": "conduction", "at": "0.81 of the way from Γ to X", "from_the_edge_when_undoped_eV": 0.318, "change_eV": -0.009}], "free_holes": {"with_the_dopant": {"fermi_level_below_the_valence_edge_eV": 0.365, "fermi_level_below_the_conduction_edge_eV": 1.048, "optical_mass_in_electron_masses": 0.287, "unscreened_plasma_energy_eV": 1.97}, "undoped_in_a_uniform_background": {"gap_change_eV": -0.022, "fermi_level_below_the_valence_edge_eV": 0.367, "absorption_edge's_rise_eV": 0.617, "optical_mass_in_electron_masses": 0.289, "unscreened_plasma_energy_eV": 1.97}, "undoped_with_rigid_bands": {"fermi_level_below_the_valence_edge_eV": 0.358, "absorption_edge's_rise_eV": 0.644, "optical_mass_in_electron_masses": 0.291, "unscreened_plasma_energy_eV": 1.96, "states_at_the_fermi_level_per_eV_cm3": 3.7e+21}}, "band_at_the_fermi_surface": {"slope_over_the_undoped_band's": 1.01, "at_each_pair_of_k_points": [1.02, 1.01, 1.01, 1.01], "with_only_the_seven_nearest_put_down_to_the_array": 1.01, "with_the_array's_own_slowing": 0.99, "weight_kept_percent": 96, "on_the_dopant_percent": 3.5, "mostly_in_its_shell": "p", "on_the_replaced_atom_when_undoped_percent": 1.9}, "scattering_potential_for_holes_eV_ang3": 22.0, "notes": ["It's given no absorption edge with the dopant, since the conduction band wasn't followed at that transition's k-point.", "In this method the undoped conduction band has another state 0.03 eV further into the gap than the edge that is followed, and so a narrower gap than is given."]}, "r²SCAN, a meta-GGA": {"k_mesh": "6×6×6, through Γ", "spin": "It was run without spin.", "outcome": "Each dopant gives 1 free hole to the host's valence band, or 8.1×10²⁰ cm⁻³.", "undoped_gap_eV": 0.448, "gap_change_eV": -0.038, "conduction_edge": {"shift_eV": 0.067, "weight_kept_percent": 98, "on_the_dopant_percent": 0.9}, "valence_edge": {"shift_eV": 0.105, "weight_kept_percent": 97, "on_the_dopant_percent": 3.1}, "next_valleys": [{"band": "conduction", "at": "Γ", "from_the_edge_when_undoped_eV": -0.061, "change_eV": 0.014}, {"band": "conduction", "at": "0.81 of the way from Γ to X", "from_the_edge_when_undoped_eV": 0.346, "change_eV": -0.008}], "free_holes": {"with_the_dopant": {"fermi_level_below_the_valence_edge_eV": 0.361, "fermi_level_below_the_conduction_edge_eV": 0.771, "optical_mass_in_electron_masses": 0.288, "unscreened_plasma_energy_eV": 1.97}, "undoped_in_a_uniform_background": {"gap_change_eV": 0.009, "fermi_level_below_the_valence_edge_eV": 0.363, "absorption_edge's_rise_eV": 0.663, "optical_mass_in_electron_masses": 0.289, "unscreened_plasma_energy_eV": 1.96}, "undoped_with_rigid_bands": {"fermi_level_below_the_valence_edge_eV": 0.364, "absorption_edge's_rise_eV": 0.666, "optical_mass_in_electron_masses": 0.288, "unscreened_plasma_energy_eV": 1.97, "states_at_the_fermi_level_per_eV_cm3": 3.7e+21}, "rigid_bands'_change_with_spin_orbit_coupling": {"fermi_level's_depth_eV": 0.09, "optical_mass_percent": 13}}, "band_at_the_fermi_surface": {"slope_over_the_undoped_band's": 1.0, "at_each_pair_of_k_points": [1.0, 1.0, 1.0, 1.0], "with_only_the_seven_nearest_put_down_to_the_array": 1.0, "with_the_array's_own_slowing": 0.97, "weight_kept_percent": 96, "on_the_dopant_percent": 3.6, "mostly_in_its_shell": "p", "on_the_replaced_atom_when_undoped_percent": 1.9}, "scattering_potential_for_holes_eV_ang3": 23.0, "notes": ["It's given no absorption edge with the dopant, since the conduction band wasn't followed at that transition's k-point.", "In this method the undoped conduction band has another state 0.06 eV further into the gap than the edge that is followed, and so a narrower gap than is given."]}, "TASK, a meta-GGA made for band gaps": {"k_mesh": "6×6×6, through Γ", "spin": "It was run without spin.", "outcome": "Each dopant gives 1 free hole to the host's valence band, or 8.1×10²⁰ cm⁻³.", "undoped_gap_eV": 0.786, "gap_change_eV": -0.043, "conduction_edge": {"shift_eV": 0.073, "weight_kept_percent": 98, "on_the_dopant_percent": 0.9}, "valence_edge": {"shift_eV": 0.116, "weight_kept_percent": 97, "on_the_dopant_percent": 3.0}, "next_valleys": [{"band": "conduction", "at": "Γ", "from_the_edge_when_undoped_eV": -0.077, "change_eV": 0.004}, {"band": "conduction", "at": "0.81 of the way from Γ to X", "from_the_edge_when_undoped_eV": 0.439, "change_eV": -0.01}], "free_holes": {"with_the_dopant": {"fermi_level_below_the_valence_edge_eV": 0.397, "fermi_level_below_the_conduction_edge_eV": 1.14, "optical_mass_in_electron_masses": 0.269, "unscreened_plasma_energy_eV": 2.04}, "undoped_in_a_uniform_background": {"gap_change_eV": 0.01, "fermi_level_below_the_valence_edge_eV": 0.4, "absorption_edge's_rise_eV": 0.706, "optical_mass_in_electron_masses": 0.27, "unscreened_plasma_energy_eV": 2.03}, "undoped_with_rigid_bands": {"fermi_level_below_the_valence_edge_eV": 0.401, "absorption_edge's_rise_eV": 0.708, "optical_mass_in_electron_masses": 0.269, "unscreened_plasma_energy_eV": 2.04, "states_at_the_fermi_level_per_eV_cm3": 3.4e+21}}, "band_at_the_fermi_surface": {"slope_over_the_undoped_band's": 1.0, "at_each_pair_of_k_points": [1.0, 1.0, 1.0, 1.0], "with_only_the_seven_nearest_put_down_to_the_array": 1.0, "with_the_array's_own_slowing": 0.97, "weight_kept_percent": 96, "on_the_dopant_percent": 3.5, "mostly_in_its_shell": "p", "on_the_replaced_atom_when_undoped_percent": 1.9}, "scattering_potential_for_holes_eV_ang3": 22.0, "notes": ["It's given no absorption edge with the dopant, since the conduction band wasn't followed at that transition's k-point.", "In this method the undoped conduction band has another state 0.08 eV further into the gap than the edge that is followed, and so a narrower gap than is given."]}, "LAK, a meta-GGA made for gaps and bonding": {"k_mesh": "6×6×6, through Γ", "spin": "It was run without spin.", "outcome": "Each dopant gives 1 free hole to the host's valence band, or 8.1×10²⁰ cm⁻³.", "undoped_gap_eV": 0.754, "gap_change_eV": -0.049, "conduction_edge": {"shift_eV": 0.067, "weight_kept_percent": 98, "on_the_dopant_percent": 0.9}, "valence_edge": {"shift_eV": 0.116, "weight_kept_percent": 97, "on_the_dopant_percent": 3.3}, "next_valleys": [{"band": "conduction", "at": "Γ", "from_the_edge_when_undoped_eV": 0.032, "change_eV": 0.011}, {"band": "conduction", "at": "0.81 of the way from Γ to X", "from_the_edge_when_undoped_eV": 0.301, "change_eV": -0.004}], "free_holes": {"with_the_dopant": {"fermi_level_below_the_valence_edge_eV": 0.354, "fermi_level_below_the_conduction_edge_eV": 1.059, "optical_mass_in_electron_masses": 0.298, "unscreened_plasma_energy_eV": 1.94}, "undoped_in_a_uniform_background": {"gap_change_eV": 0.004, "fermi_level_below_the_valence_edge_eV": 0.357, "absorption_edge's_rise_eV": 0.622, "optical_mass_in_electron_masses": 0.299, "unscreened_plasma_energy_eV": 1.93}, "undoped_with_rigid_bands": {"fermi_level_below_the_valence_edge_eV": 0.358, "absorption_edge's_rise_eV": 0.632, "optical_mass_in_electron_masses": 0.298, "unscreened_plasma_energy_eV": 1.94, "states_at_the_fermi_level_per_eV_cm3": 3.8e+21}}, "band_at_the_fermi_surface": {"slope_over_the_undoped_band's": 1.0, "at_each_pair_of_k_points": [1.0, 1.0, 1.0, 1.0], "with_only_the_seven_nearest_put_down_to_the_array": 1.0, "with_the_array's_own_slowing": 0.97, "weight_kept_percent": 95, "on_the_dopant_percent": 3.8, "mostly_in_its_shell": "p", "on_the_replaced_atom_when_undoped_percent": 1.9}, "scattering_potential_for_holes_eV_ang3": 21.0, "notes": ["It's given no absorption edge with the dopant, since the conduction band wasn't followed at that transition's k-point."]}, "agreement": "The methods agree on the number of free carriers. At the undoped lattice the gap narrows in HSE06, r²SCAN, TASK and LAK. Against the rigid bands', the optical mass changes by no more than 8% in HSE06, r²SCAN, TASK and LAK."}, "run_times": ["PBEsol relaxation of a doped cell in VASP, 6 runs (64 atoms): 155 to 310 s each on 8 vCPUs (AMD EPYC, Intel Xeon).", "r²SCAN relaxation of a doped cell in VASP, 2 runs (64 atoms): 217 to 1,245 s each on 32 vCPUs (AMD EPYC).", "r²SCAN relaxation of a doped cell in VASP (54 atoms): 641 s on 16 vCPUs (AMD EPYC).", "r²SCAN bands of the doped cell in VASP (54 atoms): 504 s on 32 vCPUs (AMD EPYC).", "r²SCAN stress of the doped cell in VASP (54 atoms): 1,565 s on 16 vCPUs (Intel Xeon).", "r²SCAN stress of the undoped cell in VASP (54 atoms): 991 s on 16 vCPUs (AMD EPYC).", "r²SCAN bands of the undoped cell in VASP (54 atoms): 752 s on 32 vCPUs (Intel Xeon).", "r²SCAN bands of the undoped cell with carriers in a uniform background in VASP (54 atoms): 655 s on 32 vCPUs (AMD EPYC).", "TASK bands of the doped cell in VASP (54 atoms): 613 s on 32 vCPUs (AMD EPYC).", "TASK bands of the undoped cell in VASP (54 atoms): 552 s on 32 vCPUs (AMD EPYC).", "TASK bands of the undoped cell with carriers in a uniform background in VASP (54 atoms): 555 s on 32 vCPUs (AMD EPYC).", "LAK bands of the doped cell in VASP (54 atoms): 445 s on 32 vCPUs (Intel Xeon).", "LAK bands of the undoped cell in VASP (54 atoms): 641 s on 32 vCPUs (AMD EPYC).", "LAK bands of the undoped cell with carriers in a uniform background in VASP (54 atoms): 910 s on 32 vCPUs (AMD EPYC).", "HSE06 bands of the doped cell in VASP (54 atoms): 2,501 s on 32 vCPUs (AMD EPYC).", "HSE06 bands of the undoped cell in VASP (54 atoms): 2,395 s on 32 vCPUs (AMD EPYC).", "HSE06 bands of the undoped cell with carriers in a uniform background in VASP (54 atoms): 1,762 s on 32 vCPUs (AMD EPYC)."]}